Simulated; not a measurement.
{"formula": "Sc2ZnAs", "space_group": "Amm2", "property": "optical response and colour of a metal", "method": {"name": "r²SCAN", "program": "dft", "known_error": "In our tests on 21 metals, its reflectance near 633 nm missed the measured one by 4 percentage points in the median, but by 19 to 28 in copper, TiN and AuAl₂, and in an earlier test by 38 in VN."}, "notes": ["The spectrum is that of independent particles, without local fields or spin–orbit coupling. The free electrons' damping isn't calculated, but taken as 0.1 eV. The transitions between bands are smeared by 0.1 eV, and their lifetimes, which would smooth peaks and dips, are left out.", "A reflectance is a flat surface's at normal incidence, and the colour is that of its mirror reflection in daylight. They and ε are means over polarisations. The film is free-standing and has that mean ε, and the sunlight is AM1.5G. The sphere is far smaller than the wavelength, and a value for a range is a mean over photon energy. The dip is the lowest clear local minimum from 390 to 750 nm, and its place is only rough.", "The lowest plasmon is taken as the first energy at which ε₁ rises through zero with an ε₂ under 2, or under 5 if that zero is sharp. The strongest peak of energy loss can lie far higher. Over 8 eV ε₁ often grazes zero, so the plasmon can be many eV wide, and another zero could have counted. Its energy hasn't been tested against measurement."], "structure": {"cell": {"a": 3.807, "b": 3.917, "c": 10.177}, "sites": [["Sc", "2a", 0, 0, 0], ["Sc", "2b", 0.5, 0, 0.2833], ["Zn", "2a", 0, 0, 0.7293], ["As", "2b", 0.5, 0, 0.5583]], "relaxed_in": "r²SCAN", "starting_structure": "a calculated one from the Alexandria database"}, "values": {"unscreened_plasma_energy_of_free_electrons_eV": 3.34, "least_unscreened_plasma_energy_over_polarisations_eV": 2.49, "polarisation_of_plasmon_and_onset": "along a", "lowest_plasmon_eV": 15.81, "interband_onset_eV": null, "reflectance_percent": {"450 nm": 39, "550 nm": 37, "633 nm": 33, "650 nm": 33}, "permittivity_at_633_nm": {"ε1": 5.8, "ε2": 8.6}, "dip_in_reflectance": {"wavelength_nm": 630, "reflectance_percent": 33}, "interband_ε2": {"0.5 eV": 58, "0.75 eV": 28, "1 eV": 15, "1.25 eV": 11, "1.5 eV": 11, "2 eV": 8.7, "3 eV": 13, "5 eV": 13}, "colour_CIELAB": {"L*": 67, "a*": -1, "b*": -3, "C*": 3}, "sunlight_absorbed_by_an_opaque_piece_percent": 55, "daylight_through_a_10_nm_film_percent": 40, "width_of_hyperbolic_range_eV": 0.0, "absorption_of_a_small_sphere_in_water_um2_per_um3": {"400 to 700 nm": 13, "700 to 1350 nm": 10}, "mean_interband_ε2_from_800_to_2500_nm": 22}, "ground_state": {"method": "r²SCAN", "program": "dft", "energy_above_hull_meV_per_atom": 102, "magnetic_order": "none"}, "notes_on_the_results": {"notes": ["The free electrons' plasma energy is 3.34 eV (4.3 along a, 2.5 along b and 2.9 along c). The plasmon is given for light polarised along a, where the crystal conducts best. That polarisation's ε₁ first rises through zero at 1.31 eV, but with an ε₂ of 8.8 that is too damped to count as a plasmon. The lowest zero that is sharp, or has little loss, is the plasmon at 15.81 eV.", "Up to 8 eV, the mean ε₂ of the transitions between bands has local peaks of 59 at 0.5 eV, 13 at 3.2 eV and 13 at 5.0 eV. For light polarised along a, the ε₂ of the transitions between bands is already over 1 at 0.3 eV, the lowest energy that is looked at, so no onset is given. A clear window, in which it stays under 1 just above the plasmon, is looked for only where the plasmon lies under 5 eV.", "At 633 nm, depending on the polarisation, it reflects 37% along a, 29% along b and 33% along c, a contrast of 8 points.", "Between 0.5 and 5 eV, a small sphere of it in water absorbs with its most prominent peak at 1.84 eV, where its cross-section for each volume is 13 μm² per μm³ and ε is 2.1 + 8.6i for the polarisation that absorbs most. By 5 eV that cross-section has risen further, to 38. The sphere's plasmon needs ε₁ near −3.5 and a small ε₂.", "From 0.99 eV to 1.48 eV, ε₁ is negative for one polarisation and positive for another, and that is the widest of several such stretches. But to count as hyperbolic it has to be larger in size than ε₂ in both, and no such range is 0.05 eV wide. Within that stretch it comes nearest at 1.34 eV, where ε is 1.0 + 8.8i along a, 4.0 + 13i along b and −2.9 + 9.2i along c."]}, "run_times": {"this_property": ["r²SCAN single point with independent-particle optics (4 atoms, 864 k-points, 432-point k-mesh for the optics, 59 bands, k·p interpolation between the k-points): 74 s on 4 vCPUs (Intel Xeon)."]}}